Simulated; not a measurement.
{"fragment": "HCHO", "formula": "CH2O", "face": "θ-CuAl₂(101)", "about": "Part of a network of reactions for the thermal atomic layer deposition of CuAl2 on itself. The slab was cut from the crystal at rev-vdW-DF2's lattice (a = 6.044, c = 4.870 Å), and is 6.3 Å thick, with its lowest 42% of atoms held and Al and Cu outermost. In rev-vdW-DF2 its surface energy is 20% above that of the lowest face that was tried, (001), at chemical potentials midway between those of the film's equilibria with its two neighbouring solids. In rev-vdW-DF2's tests of this slab with Cl, CO and an adatom, a finer k-mesh than the energies' moved an energy of adsorption by up to 0.03 eV (2.5%), a wider cell (where the site was the same) by 0.01 eV (1.1%), and more held layers by 0.11 eV (10.4%), where the percentages are of those energies' mean size. By rev-vdW-DF2's static energies this ending would take up more Al even at the film's Al-poor limit, so a lone fragment here binds to a face that would probably be partly covered. The film is taken to be this form of the crystal, though it may grow in another, or be amorphous.", "method": "Plane-wave PAW DFT. rev-vdW-DF2 made the structures and vibrations, from starts that learned potentials proposed, and r²SCAN+rVV10, optB88-vdW and RPBE are single points on those structures. optB88-vdW is close kin to rev-vdW-DF2, so their agreement shows little, and RPBE has no dispersion, so it binds large fragments too weakly. A star marks what is adsorbed. Each fragment is alone in its cell on a clean face, where a film that grows is crowded and rough. Energies are electronic, with no zero-point energy unless they say so. The slab is Al48Cu24, with its lowest 30 atoms held, in a cell of 1.41 nm² by 22.5 Å, with a dipole correction. Its k-mesh is 2×2 shifted for structures and 3×3 shifted for energies, which are extrapolated from a Gaussian smearing of 0.2 eV. Each energy had a search for lower electronic states. rev-vdW-DF2's also tested for a magnet, and the other methods have spin only where it found one. Free molecules and solids were relaxed in rev-vdW-DF2 too, in cells and meshes of their own, and each method has one cutoff for them and the slab. Atoms count as bonded within 1.22 times the sum of their covalent radii plus 0.1 Å, and hollows of different stacking aren't told apart. Wavenumbers are with the slab held still, so by the reduced mass the stretch of a bond to one of its atoms is too low, by up to about half where that atom is much the lighter.", "search": "The learned potential PET-MAD relaxed 40 starts, which were made by docking it at random sites. It then tried 16 changes to the lowest. Another learned potential relaxed 96 more starts. DFT relaxed 5 of the proposed structures.", "known_errors": ["Against 9 binding energies of H, O and small molecules on Ru, Rh and Ir, derived from measurements, the mean absolute error was 0.33 eV (29% of the mean size) in rev-vdW-DF2, 0.49 (43%) in r²SCAN+rVV10, 0.33 (29%) in optB88-vdW and 0.29 (25%) in RPBE. In rev-vdW-DF2, all of them were too strong. RPBE's error is mostly that of NH₃ and two alkanes, which it binds too weakly or not at all. In rev-vdW-DF2, 7 differences between them of over 0.2 eV (0.61 on average) were 25% off, and 100% had the right sign. So rev-vdW-DF2 missed our pass mark (0.2 eV and 25%, with differences under 50% off and 85% right in sign). Trends between faces are barely tested. No measured case had a halogen, a precursor or a large ligand, or was on Mo or a compound.", "A random 75 early fragments were searched again, about three times as hard and from another seed. In rev-vdW-DF2 that found a state over 0.1 eV lower (3% of a mean formation energy) in 6 of them, by at most 0.8 eV. The larger ones among them had had about 50 to 65 starts on PET-MAD, where later ones have 112."], "adsorption_energy_eV": {"reaction": "HCHO(g) → HCHO*", "rev-vdW-DF2": -1.6, "r²SCAN+rVV10": -1.81, "optB88-vdW": -1.69, "RPBE": -0.92, "range": "0.89 eV, 59% of their mean size (0.21 eV without RPBE)", "signs": "agree"}, "formation_energy_eV": {"reaction": "CH4(g) + H2O(g) → HCHO* + 2 H2(g)", "rev-vdW-DF2": 0.74, "r²SCAN+rVV10": 0.8, "optB88-vdW": 0.58, "RPBE": 1.45, "range": "0.87 eV, 97% of their mean size (0.22 eV without RPBE)", "signs": "agree"}, "desorption": {"about": "Whole, by detailed balance with an ideal gas, assuming that every collision sticks with no barrier, on 15 sites a nm². It may react sooner. The adsorbate's atoms vibrate harmonically on a rigid slab, with imaginary modes and those under 50 cm⁻¹ raised to that, which understates the entropy of what is loosely bound.", "°C": [200, 300, 400], "rev-vdW-DF2_zero_point_change_on_adsorbing_eV": 0.09, "free_energy_of_adsorption_at_10_Pa_eV": {"rev-vdW-DF2": [-0.28, -0.02, 0.24], "r²SCAN+rVV10": [-0.49, -0.23, 0.03], "optB88-vdW": [-0.37, -0.11, 0.15], "RPBE": [0.4, 0.66, 0.92]}, "log10_rate_constant_per_s": {"rev-vdW-DF2": [1.1, 3.9, 5.9], "r²SCAN+rVV10": [-1.1, 2.1, 4.3], "optB88-vdW": [0.3, 3.2, 5.2], "RPBE": [8.5, 10.0, 11.0], "range": [9.6, 7.9, 6.7], "range_without_RPBE": [2.2, 1.8, 1.6]}}, "in_rev-vdW-DF2": {"bonded": "C to 1 Al; O to 1 Al and 1 Cu", "bonds_to_the_slab_Å": {"C1–Al(s)": [2.03], "O4–Al(s)": [1.81], "O4–Cu(s)": [2.11]}, "own_bonds_Å": {"C1–H2": 1.11, "C1–H3": 1.1, "C1–O4": 1.45}, "bader_charge_e": -1.44, "bader_charges_e": {"C1": -0.19, "H2": 0.01, "H3": 0.02, "O4": -1.28}, "work_function_eV": {"clean": 4.6, "with_it": 4.55}, "d_band_centre_of_the_bonded_atoms_when_clean_eV": -3.3, "largest_move_of_a_slab_atom_Å": 0.35, "wavenumbers_cm-1": "144 231 269 425 476 597 890 1151 1174 1402 2892 2962", "poses_and_their_eV_above_it_on_the_structures_mesh": [["C to 1 Al; O to 1 Al and 1 Cu", 0.0], ["C to 1 Al; O to 2 Al", 0.02], ["C to 1 Al; O to 1 Al and 1 Cu", 0.12], ["C to 1 Al and 1 Cu; O to 1 Al", 0.27], ["C to 1 Cu; O to 1 Al", 0.32]], "structure_Å": "C1 0.00 0.00 1.50; H2 0.41 0.92 1.95; H3 -0.53 -0.56 2.29; O4 1.07 -0.83 0.99; Al(s) -1.21 0.48 -0.06; Al(s) 2.05 -0.31 -0.44; Cu(s) 0.08 -2.16 -0.31"}, "run_times": ["a search for a fragment's poses with the learned potential PET-MAD (76 atoms): 186 s on 16 vCPUs (AMD EPYC).", "relaxations with a learned potential, and not DFT (76 atoms): 17 s on one shared H100.", "rev-vdW-DF2 relaxation of a slab, 6 runs (72 to 76 atoms): 53 to 187 s each on 16 vCPUs (AMD EPYC, Intel Xeon).", "rev-vdW-DF2 single point on a slab, with a search for lower electronic states, 4 runs (72 to 76 atoms): 18 to 498 s each on 16 vCPUs (AMD EPYC, Intel Xeon).", "r²SCAN+rVV10 single point on a slab, with a search for lower electronic states, 2 runs (72 to 76 atoms): 107 to 152 s each on 16 vCPUs (AMD EPYC, Intel Xeon).", "optB88-vdW single point on a slab, with a search for lower electronic states, 2 runs (72 to 76 atoms): 28 to 93 s each on 16 vCPUs (AMD EPYC, Intel Xeon).", "RPBE single point on a slab, with a search for lower electronic states, 2 runs (72 to 76 atoms): 21 to 37 s each on 16 vCPUs (AMD EPYC).", "rev-vdW-DF2 force constants of an adsorbate by finite differences in the DFT code (76 atoms): 294 s on 16 vCPUs (AMD EPYC)."]}